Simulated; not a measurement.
{"formula": "K3CeBi2S6", "space_group": "C2/m", "property": "magnetic ground state among collinear orders", "method": {"name": "r²SCAN+rVV10", "program": "dft", "known_error": "On compounds of Ce, Yb and the actinides in our tests, it told rightly whether a magnet has a net moment or is an antiferromagnet in 29 of 41, and gave moments to 30 of 43 that have no magnetic order. Its competing phases and elements may have used any of our builds. Put on one zero, their energies agreed within 0.13 meV per atom in nine of ten, but about one magnetic run in fifty ended in another state."}, "notes": ["The moments are spins alone, and a site's is that within a sphere whose radius is about 0.4 of its atom's shortest bond.", "The values with spin–orbit coupling rest on a further run, with no atom moved and the spins started along c. All the others leave it out. A small change in Ce's spin doesn't show that the coupling matters little.", "r²SCAN leaves the 4f electron of trivalent Ce at the Fermi level, which can make an insulator a metal. A partly filled 4f shell has several states in r²SCAN, and a calculation can end in one that is up to 0.1 eV per atom above the lowest.", "The ground state's two gaps alone don't show whether spin–orbit coupling has inverted the bands.", "With spin–orbit coupling a gap in r²SCAN+rVV10 is usually too narrow, unless the bands are inverted, so it needn't be nearer the real one than the gap without.", "The moment on Ce is the spin alone, without the orbital moment, which opposes the spin and is usually larger."], "caution": "Some of these results are doubtful; see the notes after them.", "structure": {"cell": {"a": 7.184, "b": 12.442, "c": 7.682, "beta": 108.16}, "sites": [["K", "2a", 0, 0, 0], ["K", "4g", 0, 0.3324, 0], ["Ce", "2d", 0, 0.5, 0.5], ["Bi", "4h", 0, 0.1666, 0.5], ["S", "4i", 0.2352, 0, 0.7128], ["S", "8j", 0.2387, 0.3321, 0.7124]], "relaxed_in": "r²SCAN+rVV10", "starting_structure": "a calculated one from the Alexandria database"}, "values": {"magnetic_order": "ferromagnetic", "kind_of_order_is_decided_in_this_method": false, "net_moment_μB_per_formula_unit": 1.0, "magnetisation_T": 0.036, "site_moments_μB": {"Ce": 1.0}, "with_spin_orbit": {"sizes_of_spin_moments_μB": {"Ce": 0.99}, "net_spin_moment_μB_per_formula_unit": 0.99}, "without_it_on_the_same_k_points": {"sizes_of_spin_moments_μB": {"Ce": 1.0}, "net_spin_moment_μB_per_formula_unit": 1.0}, "list_of_orders": [{"order": "spins opposed in 2/3 of the Ce–Ce pairs at 7.18 Å and none at 7.68 Å", "energy_meV_per_magnetic_atom": -0.2}, {"order": "spins opposed in 2/3 of the Ce–Ce pairs at 7.18 Å and all at 7.68 Å", "energy_meV_per_magnetic_atom": -0.2}, {"order": "spins opposed in none of the Ce–Ce pairs at 7.18 Å and all at 7.68 Å", "energy_meV_per_magnetic_atom": 0.0}, {"order": "parallel spins", "energy_meV_per_magnetic_atom": 0}]}, "ground_state": {"method": "r²SCAN+rVV10", "program": "dft", "energy_above_hull_meV_per_atom": 0}, "notes_on_the_results": {"notes": ["By their coarse meshes of k-points, the list's energies can be several meV off.", "The magnetic order is undecided, since the lowest states are too close to rank with confidence. One of them has opposed spins and no net moment, and the values are for another. The spins lie 7.2 Å or more apart and hardly couple, so they would be paramagnetic at all but the lowest temperatures.", "This is the lowest state found from seven collinear starts. The list's distances and energies, per Ce, are from rougher runs with fewer k-points, on the structure relaxed from parallel spins. With the full k-points, and relaxed only where that promised a gain, the best other state lies 0.3 meV per Ce higher. The list leaves out the state without moments, which lies at +672.", "Beside the open 4f shell of trivalent Ce, the gap in r²SCAN+rVV10 usually opens at the 4f levels, and one of this size was typically a third of HSE06's in our tests."]}}